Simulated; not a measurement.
{"formula": "FeGe", "space_group": "P2_13", "property": "lattice thermal conductivity", "of": {"temperature_K": 300}, "method": {"name": "the phonons' Boltzmann equation with three-phonon, four-phonon and isotope scattering but none by electrons or spins, and wave-like tunnelling between branches, on forces from r²SCAN", "program": "The DFT code, phono3py 4.13 and FourPhonon 1.3, with our own scripts for the force constants", "known_error": "In our test on six metals, against the lattice's part in published calculations that have the electrons' scattering, three came within 15% and three were about 2 to 4 times too high, and four carbides and nitrides that we checked for their high values were 4 to 9 times too high."}, "notes": ["The conductivity is a mean over directions, for the perfect lattice as it is at 0 K, whether or not that survives to this temperature.", "The force constants were fitted to the forces in 108 randomly displaced supercells, without the long-range forces of Born charges, which need a gap.", "In r²SCAN the crystal has no gap, or one of under 0.1 eV. Heat that electrons carry, which is most of a good metal's, is left out, and so is their scattering of phonons. In our test, InAs, InSb and black phosphorus, whose calculated gaps are under 0.1 eV, came within 13% of their measured conductivities. Cu, TiC and θ-TaN came within 15% of the lattice's part in published calculations that have that scattering, but W was 4 times as high. Al was about 2 to 3.5 times as high as published even without it.", "The strongest bonds set the cubic forces' share, which says little of a loosely held atom.", "The carriers' medians are weighted by the heat that each mode carries, and that of the free path needn't be the product of the other two. These medians follow whichever modes still carry the heat, so more scattering can raise them.", "Branches are counted from the lowest at each wavevector.", "The phonons' mesh has 1,331 wavevectors, and a listed mode's share of the heat is that of all its equivalent wavevectors together. The modes nearest Γ also stand for the longer waves that the mesh misses, so their shares, and those of the lowest frequencies, depend on the mesh.", "Tunnelling between branches is in the conductivity, and is left out of the shares of the heat and of the medians. Tunnelling isn't calculated again for any figure in grains, with one isotope or without four-phonon scattering.", "The grains' walls are taken to scatter every phonon.", "The heat capacity and the diffusivity too are the vibrations' alone.", "The supercells' electrons are smeared by 0.2 eV, which weakens any anomaly that comes from the Fermi surface.", "Wavevectors q are in the reciprocal axes of the conventional cell.", "The remaining notes are on the crystal's structure and ground state.", "A real form can lie above another if it is made at high pressure or temperature. DFT can also misrank two forms, as r²SCAN puts rutile above anatase, and hcp Co above bcc.", "r²SCAN puts the magnetic metals Cr, Fe and Co too low in energy beside many of their compounds, so one that has been made can seem unstable, most of all where that element is among its competing phases.", "r²SCAN can give a metal moments that are too large, or that the real one lacks, and can choose the wrong order."], "caution": "The crystal's structure or ground state is in some doubt; see the notes after the results.", "structure": {"cell": {"a": 4.723}, "sites": [["Fe", "4a", 0.1146, 0.1146, 0.1146], ["Ge", "4a", 0.4074, 0.4074, 0.4074]], "relaxed_in": "r²SCAN", "starting_structure": "a measured one from the Crystallography Open Database"}, "values": {"conductivity_W_per_m_K": 5.4, "isotopically_pure_conductivity_W_per_m_K": 5.5, "conductivity_in_100_nm_grains_W_per_m_K": 3.9, "lattice_thermal_diffusivity_mm2_per_s": 1.8, "isochoric_heat_capacity_MJ_per_m3_K": 2.94, "heat_carriers": {"median_free_path_nm": 26, "median_speed_km_per_s": 2.7, "median_lifetime_ps": 7.6, "percent_of_heat_capacity_that_carries_half_the_heat": 1.0}, "frequency_below_which_heat_is_carried_cm-1": {"50%": 70, "90%": 148}, "percent_of_heat_by_frequency_cm-1": {"0 to 25": 7, "25 to 50": 29, "50 to 75": 19, "75 to 100": 21, "100 to 125": 10, "125 to 150": 5, "150 to 175": 2, "175 to 200": 2, "200 to 225": 4, "over 225": 1}, "percent_of_heat_by_branch": {"1": 24, "2": 27, "3": 31, "4": 3, "5": 1, "6": 1, "7 to 24": 14}, "modes_that_carry_the_most_heat": [{"branch": 3, "at": "q = (1/11, 1/11, 0)", "equivalent_wavevectors": 12, "frequency_cm-1": 45, "speed_km_per_s": 4.9, "lifetime_ps": 25, "percent_of_heat": 6.6}, {"branch": 3, "at": "q = (1/11, 0, 0)", "equivalent_wavevectors": 6, "frequency_cm-1": 32, "speed_km_per_s": 4.9, "lifetime_ps": 38, "percent_of_heat": 5.7}, {"branch": 2, "at": "q = (1/11, 0, 0)", "equivalent_wavevectors": 6, "frequency_cm-1": 20, "speed_km_per_s": 2.9, "lifetime_ps": 70, "percent_of_heat": 3.8}, {"branch": 1, "at": "q = (1/11, 0, 0)", "equivalent_wavevectors": 6, "frequency_cm-1": 18, "speed_km_per_s": 3.0, "lifetime_ps": 59, "percent_of_heat": 3.3}, {"branch": 2, "at": "q = (1/11, 1/11, 0)", "equivalent_wavevectors": 12, "frequency_cm-1": 27, "speed_km_per_s": 2.8, "lifetime_ps": 33, "percent_of_heat": 2.8}, {"branch": 3, "at": "q = (2/11, 1/11, 1/11)", "equivalent_wavevectors": 24, "frequency_cm-1": 77, "speed_km_per_s": 4.6, "lifetime_ps": 7.9, "percent_of_heat": 2.7}, {"branch": 3, "at": "q = (1/11, 1/11, 1/11)", "equivalent_wavevectors": 8, "frequency_cm-1": 56, "speed_km_per_s": 4.9, "lifetime_ps": 17, "percent_of_heat": 2.6}, {"branch": 1, "at": "q = (1/11, 1/11, 0)", "equivalent_wavevectors": 12, "frequency_cm-1": 26, "speed_km_per_s": 2.9, "lifetime_ps": 28, "percent_of_heat": 2.5}], "heat_capacity_weighted_anharmonic_linewidth_percent_of_frequency": 1.2, "cubic_forces_at_classical_thermal_displacements_percent_of_harmonic": 19, "four_phonon_percent_of_heat_carrying_phonons_scattering": 5, "tunnelling_percent_of_conductivity": 4}, "ground_state": {"method": "r²SCAN", "program": "dft", "energy_above_hull_meV_per_atom": 164, "magnetic_order": "antiferromagnetic"}, "notes_on_the_results": {"notes": ["The forces are those of its antiferromagnetic order at 0 K. Its spins then have less symmetry than the crystal, so the fit averages the force constants over their domains, and misses the harmonic forces by 13.8%. Heat that the spins carry is left out, and so is their scattering of phonons.", "The conductivity would be 5% higher without four-phonon scattering, and 1% lower in the relaxation-time approximation.", "Our own correction for the longest sound waves, which phono3py's mesh samples poorly, gives 11% of the conductivity.", "A separate calculation of its harmonic spectrum, by frozen waves, found no imaginary mode at its own wavevectors.", "The remaining notes are on the crystal's structure and ground state.", "Another structure of this formula, one from the Materials Project in space group P6/mmm, lies 105 meV per atom below the crystal.", "In its magnetic order, a distortion strains the crystal by up to 1.7% and shifts atoms by up to 0.09 Å, which is averaged out in the structure that is given."]}, "run_times": {"this_property": ["Drawing of randomly displaced supercells: 1 s on 4 vCPUs (Intel Xeon).", "r²SCAN single point, 112 runs (spin-polarised): from 64 s (24 atoms, 48 k-points) to 18 min (40 atoms, 128 k-points) on 16 vCPUs, summing to 6.9 h.", "phono3py and FourPhonon, phonon Boltzmann transport with three-phonon scattering and randomly sampled four-phonon processes, after a fit of force constants to given forces (8 atoms, 1,331 three-phonon q-points): 99 s on 16 vCPUs (AMD EPYC).", "Together these used 112 vCPU-hours."]}}